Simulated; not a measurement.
{"material": "amorphous Ta₂O₅ on SiGe₃", "family": "amorphous insulators on silicon, germanium and other cubic channels", "design": {"channel": "SiGe3", "host": "Ta", "guest": null, "share": 0.2, "nitrogen": 0}, "what": "one periodic stack of amorphous Ta₂O₅ and SiGe₃(001), with two interfaces", "formula": "Ta34Ge64O101Si24", "method": "A stack is periodic, with two abrupt interfaces on SiGe₃(001), and has no native oxide, interlayer, hydrogen or fixed charge. The insulator has just enough extra anions to take the electrons of the faces' cut bonds. The channel is an unstrained, ordered cell of eight atoms, and not a random alloy. The insulator was melted and quenched between the faces by the learned potential PET-MAD, with every mass set to 25 u, under restraints that keep the channel whole, its back bonds free of anions, the anions apart and the film unpolarised. Then r²SCAN relaxed it for up to about eight steps at one k-point, with the channel's inner planes held, and lined up the two sides by the potentials at their atoms. The insulator's edges are medians over 6 cells of the glass alone, which PET-MAD quenched and r²SCAN relaxed. They are from PBE0 with 1/ε∞ of exact exchange, in one snapshot of PET-MAD's zero-point and 300 K vibrations. The channel's edges are HSE06's at r²SCAN's lattice, with the valence edge raised as spin–orbit coupling raises r²SCAN's. The code is our DFT code, but for the channel's lattice and spin–orbit shift and the glass's ε∞, which are VASP's.", "check_against_measurements": {"summary": "This method failed its check, against internal photoemission from one group on 12 channels and photoemission from seven groups on silicon. Between channels, a change in the insulator's conduction edge over the channel's valence edge was 0.68 eV off (root mean square), where 0.5 was allowed and predicting no change gives 0.70. A change of insulator was 0.69 eV off for electrons, against 0.64, and 0.87 for holes, against 0.92. Without silica, both were about twice as far off as predicting no change. Against internal photoemission, the conduction edges of insulators other than silica lay 0.5 eV too low on silicon, on average, and 0.5 eV too high on germanium. Barriers for holes were 0.7 eV too high on average, and Al₂O₃'s and HfO₂'s on silicon 0.9 to 2.3 eV too high. Nine of the alloy channels weren't compared, SiGe among them. The channel's gap, which the barrier for electrons subtracts, is unchecked, as are the density, the permittivity and the bonds.", "properties": {}}, "caveats": ["The potential feels no long-range field, and it sets where the ions near the interface end up, and so the interface's dipole. Melting eight pairs again in r²SCAN moved their mean barriers by up to 0.7 eV, and the standard errors leave that out.", "A stack has a gap if r²SCAN gives it over 0.3 eV at its one k-point. The others are averaged in, and the mean is unsound if they are the majority.", "By our own rule, a cell is partly crystallised if its cations' strongest Bragg peak is over half a perfect crystal's. Glassy ones have 0.15 to 0.4 of it, and some lie between.", "The hybrid's gaps of these glasses can miss those of real films by about 2 eV either way. Silica's is 9.9 eV against a measured 8.9 (Afanas'ev and Stesmans, 2000)."], "this_stack": {"electron_barrier_ev": 1.195, "hole_barrier_ev": 3.666, "r2scan_gap_at_one_k_point_ev": 1.185}, "mean_of_all_stacks": {"electron_barrier_ev": 1.338, "hole_barrier_ev": 3.524, "percent_with_a_gap": 100.0}, "partly_crystallised": false, "strongest_bragg_peak_of_the_cations": 0.27, "mean_atom_of_the_channel_faces": {"bonds_to_insulator_anions": 2.125, "bonds_to_insulator_cations": 0.0, "bonds_along_the_face": 0.0, "share_with_under_four_bonds": 0.0}, "largest_force_left_ev_angstrom": 0.044, "quench_ps": 13.8, "structure_from_learned_potential": {"lattice_angstrom": [[11.229, 0.0, 0.0], [0.0, 11.229, 0.0], [0.0, 0.0, 32.733]], "sites_fractional": [["Ge", 0.9766, 0.9731, 0.4207], ["Ge", 0.2677, 0.2562, 0.4295], ["Ge", 0.032, 0.5233, 0.4388], ["Ge", 0.2243, 0.7411, 0.4309], ["Ge", 0.5341, 0.0009, 0.4257], ["Ge", 0.7219, 0.2216, 0.4198], ["Ge", 0.4918, 0.4587, 0.428], ["Ge", 0.7784, 0.7595, 0.4217], ["Ge", 0.3763, 0.1111, 0.3874], ["Ge", 0.371, 0.6164, 0.3918], ["Ge", 0.87, 0.1177, 0.3804], ["Ge", 0.8862, 0.6075, 0.3845], ["Si", 0.123, 0.3762, 0.3898], ["Si", 0.1299, 0.8743, 0.3827], ["Si", 0.6214, 0.3679, 0.3793], ["Si", 0.6352, 0.8692, 0.3811], ["Si", 0.2496, 0.9992, 0.3431], ["Si", 0.2466, 0.4963, 0.3458], ["Si", 0.7476, 0.9953, 0.3397], ["Si", 0.7486, 0.4977, 0.3428], ["Ge", 0.0023, 0.2537, 0.3446], ["Ge", 0.0007, 0.7472, 0.3428], ["Ge", 0.493, 0.2424, 0.3419], ["Ge", 0.4959, 0.745, 0.3455], ["Ge", 0.1264, 0.1236, 0.3002], ["Ge", 0.3736, 0.3764, 0.3002], ["Ge", 0.1264, 0.6236, 0.3002], ["Ge", 0.3736, 0.8764, 0.3002], ["Ge", 0.6264, 0.1236, 0.3002], ["Ge", 0.8736, 0.3764, 0.3002], ["Ge", 0.6264, 0.6236, 0.3002], ["Ge", 0.8736, 0.8764, 0.3002], ["Ge", 0.0014, 0.9986, 0.2563], ["Ge", 0.2486, 0.2514, 0.2563], ["Ge", 0.0014, 0.4986, 0.2563], ["Ge", 0.2486, 0.7514, 0.2563], ["Ge", 0.5014, 0.9986, 0.2563], ["Ge", 0.7486, 0.2514, 0.2563], ["Ge", 0.5014, 0.4986, 0.2563], ["Ge", 0.7486, 0.7514, 0.2563], ["Ge", 0.3736, 0.1236, 0.2135], ["Ge", 0.3736, 0.6236, 0.2135], ["Ge", 0.8736, 0.1236, 0.2135], ["Ge", 0.8736, 0.6236, 0.2135], ["Si", 0.1264, 0.3764, 0.2134], ["Si", 0.1264, 0.8764, 0.2134], ["Si", 0.6264, 0.3764, 0.2134], ["Si", 0.6264, 0.8764, 0.2134], ["Si", 0.2486, 0.9986, 0.1715], ["Si", 0.2486, 0.4986, 0.1715], ["Si", 0.7486, 0.9986, 0.1715], ["Si", 0.7486, 0.4986, 0.1715], ["Ge", 0.0014, 0.2514, 0.1715], ["Ge", 0.0014, 0.7514, 0.1715], ["Ge", 0.5014, 0.2514, 0.1715], ["Ge", 0.5014, 0.7514, 0.1715], ["Ge", 0.1264, 0.1236, 0.1286], ["Ge", 0.3736, 0.3764, 0.1286], ["Ge", 0.1264, 0.6236, 0.1286], ["Ge", 0.3736, 0.8764, 0.1286], ["Ge", 0.6264, 0.1236, 0.1286], ["Ge", 0.8736, 0.3764, 0.1286], ["Ge", 0.6264, 0.6236, 0.1286], ["Ge", 0.8736, 0.8764, 0.1286], ["Ge", 0.0037, 0.002, 0.0814], ["Ge", 0.2504, 0.2533, 0.0828], ["Ge", 0.9996, 0.5009, 0.0859], ["Ge", 0.2451, 0.7591, 0.0852], ["Ge", 0.4895, 0.0151, 0.0853], ["Ge", 0.7479, 0.2549, 0.0847], ["Ge", 0.5008, 0.5021, 0.0833], ["Ge", 0.7443, 0.7564, 0.084], ["Ge", 0.3529, 0.1166, 0.0355], ["Ge", 0.3668, 0.6312, 0.0438], ["Ge", 0.8722, 0.1307, 0.0405], ["Ge", 0.8667, 0.6189, 0.0438], ["Si", 0.1307, 0.3897, 0.0423], ["Si", 0.1422, 0.8895, 0.0371], ["Si", 0.6337, 0.3858, 0.0406], ["Si", 0.6243, 0.8989, 0.046], ["Si", 0.2521, 0.9305, 0.9716], ["Si", 0.2252, 0.537, 0.9994], ["Si", 0.7182, 0.0381, 0.0008], ["Si", 0.7773, 0.482, 0.996], ["Ge", 0.9864, 0.2814, 0.0021], ["Ge", 0.0184, 0.7334, 0.0101], ["Ge", 0.5133, 0.2456, 0.002], ["Ge", 0.4797, 0.7864, 0.0095], ["O", 0.3755, 0.8872, 0.891], ["O", 0.7579, 0.6446, 0.8816], ["O", 0.3017, 0.6499, 0.8678], ["O", 0.5719, 0.0415, 0.8914], ["O", 0.4982, 0.4753, 0.5805], ["O", 0.2849, 0.9399, 0.6527], ["O", 0.746, 0.7233, 0.8019], ["Ta", 0.0669, 0.1541, 0.5051], ["Ta", 0.2198, 0.0447, 0.8071], ["O", 0.5171, 0.4419, 0.7514], ["Ta", 0.6343, 0.6601, 0.924], ["O", 0.2474, 0.0614, 0.951], ["Ta", 0.2291, 0.992, 0.6018], ["O", 0.6745, 0.4166, 0.6909], ["O", 0.0803, 0.677, 0.4395], ["O", 0.6537, 0.5827, 0.5415], ["Ta", 0.4342, 0.5857, 0.7327], ["O", 0.8811, 0.7283, 0.536], ["O", 0.9465, 0.7947, 0.9657], ["O", 0.1892, 0.6111, 0.5477], ["Ta", 0.7623, 0.8902, 0.7859], ["Ta", 0.3361, 0.1814, 0.5368], ["Ta", 0.804, 0.6148, 0.5128], ["Ta", 0.0475, 0.2355, 0.6502], ["O", 0.0603, 0.2288, 0.9586], ["O", 0.0242, 0.607, 0.6019], ["O", 0.5739, 0.6292, 0.7041], ["O", 0.0355, 0.3124, 0.4878], ["O", 0.8327, 0.5703, 0.7152], ["O", 0.2446, 0.3359, 0.5432], ["O", 0.7608, 0.4319, 0.7748], ["O", 0.6408, 0.1241, 0.6623], ["O", 0.094, 0.829, 0.6911], ["O", 0.1298, 0.8377, 0.6027], ["Ta", 0.9463, 0.169, 0.7602], ["O", 0.0391, 0.328, 0.5994], ["Ta", 0.7168, 0.5859, 0.6709], ["O", 0.4077, 0.9791, 0.719], ["Ta", 0.1586, 0.4794, 0.6891], ["O", 0.6365, 0.9443, 0.7548], ["O", 0.2321, 0.1919, 0.4791], ["O", 0.8045, 0.2906, 0.4587], ["O", 0.635, 0.8323, 0.9078], ["Ta", 0.8797, 0.2711, 0.8643], ["O", 0.5003, 0.8972, 0.4644], ["Ta", 0.6511, 0.3479, 0.7413], ["Ta", 0.2361, 0.7955, 0.8775], ["O", 0.8651, 0.2244, 0.8117], ["Ta", 0.2607, 0.8777, 0.7079], ["O", 0.5212, 0.7318, 0.8494], ["O", 0.4684, 0.9574, 0.8114], ["O", 0.8756, 0.3839, 0.9816], ["O", 0.181, 0.3127, 0.6766], ["Ta", 0.3842, 0.4054, 0.9207], ["O", 0.614, 0.6649, 0.6264], ["Ta", 0.9415, 0.4675, 0.6074], ["O", 0.1631, 0.0913, 0.5469], ["O", 0.8739, 0.0171, 0.7745], ["O", 0.7862, 0.4976, 0.6272], ["O", 0.7291, 0.5517, 0.9559], ["O", 0.3243, 0.489, 0.7068], ["O", 0.3848, 0.881, 0.9797], ["O", 0.8195, 0.4238, 0.8625], ["O", 0.0834, 0.5483, 0.7346], ["Ta", 0.4511, 0.5763, 0.8424], ["O", 0.9138, 0.181, 0.5311], ["Ta", 0.7651, 0.5731, 0.831], ["O", 0.0882, 0.1325, 0.789], ["O", 0.2011, 0.9473, 0.7545], ["O", 0.8717, 0.2313, 0.6413], ["O", 0.7685, 0.9847, 0.9579], ["O", 0.3059, 0.8966, 0.5606], ["Ta", 0.5159, 0.6421, 0.5824], ["O", 0.9272, 0.5671, 0.8061], ["O", 0.7083, 0.3412, 0.5315], ["O", 0.9801, 0.3404, 0.7547], ["Ta", 0.9276, 0.4974, 0.755], ["Ta", 0.4901, 0.0486, 0.7608], ["O", 0.5095, 0.5603, 0.9074], ["O", 0.0323, 0.0408, 0.4664], ["O", 0.347, 0.1252, 0.7837], ["O", 0.397, 0.0448, 0.5107], ["O", 0.3442, 0.1204, 0.5901], ["O", 0.3581, 0.6766, 0.6016], ["Ta", 0.7885, 0.1317, 0.6775], ["Ta", 0.1834, 0.6832, 0.6008], ["O", 0.8721, 0.874, 0.4415], ["O", 0.1072, 0.0976, 0.6269], ["O", 0.2948, 0.5014, 0.957], ["O", 0.1898, 0.6022, 0.6526], ["O", 0.7961, 0.1501, 0.8928], ["O", 0.8569, 0.9724, 0.6738], ["Ta", 0.5196, 0.8979, 0.8625], ["O", 0.5649, 0.7109, 0.9727], ["O", 0.0668, 0.7581, 0.8793], ["O", 0.625, 0.1193, 0.445], ["O", 0.3836, 0.3534, 0.4459], ["O", 0.2175, 0.8803, 0.8293], ["O", 0.8891, 0.4651, 0.5498], ["O", 0.7826, 0.2139, 0.7298], ["O", 0.9116, 0.5072, 0.4768], ["O", 0.4723, 0.2764, 0.5292], ["Ta", 0.8711, 0.3328, 0.5086], ["O", 0.8302, 0.7218, 0.6612], ["O", 0.4942, 0.3241, 0.9526], ["O", 0.3397, 0.7348, 0.7182], ["O", 0.6047, 0.5197, 0.8279], ["O", 0.9973, 0.1546, 0.7038], ["O", 0.8718, 0.8118, 0.7422], ["O", 0.279, 0.7945, 0.4795], ["O", 0.3945, 0.6065, 0.7889], ["Ta", 0.9969, 0.8629, 0.9168], ["O", 0.4075, 0.5243, 0.5107], ["Ta", 0.1502, 0.1613, 0.9146], ["Ta", 0.2517, 0.4843, 0.5176], ["Ta", 0.7309, 0.9942, 0.9012], ["O", 0.2157, 0.1025, 0.8615], ["O", 0.3938, 0.4241, 0.8627], ["O", 0.273, 0.2862, 0.9166], ["Ta", 0.9236, 0.8296, 0.6904], ["O", 0.0378, 0.2598, 0.8785], ["O", 0.731, 0.6897, 0.4671], ["O", 0.119, 0.6272, 0.9864], ["O", 0.1861, 0.8427, 0.9367], ["O", 0.4998, 0.7684, 0.5406], ["O", 0.1745, 0.4913, 0.4682], ["O", 0.7006, 0.9439, 0.8369], ["O", 0.5626, 0.1975, 0.7523], ["O", 0.624, 0.1393, 0.9864], ["Ta", 0.3979, 0.8713, 0.5113], ["O", 0.0407, 0.0221, 0.914], ["Ta", 0.5631, 0.4209, 0.5274], ["O", 0.0019, 0.4393, 0.6647], ["O", 0.59, 0.4558, 0.4705], ["O", 0.8595, 0.8872, 0.8869]]}, "structure_after_r2scan": {"lattice_angstrom": [[11.229, 0.0, 0.0], [0.0, 11.229, 0.0], [0.0, 0.0, 32.733]], "sites_fractional": [["Ge", 0.9747, 0.9688, 0.421], ["Ge", 0.2701, 0.2554, 0.4306], ["Ge", 0.0318, 0.5229, 0.437], ["Ge", 0.2243, 0.7377, 0.431], ["Ge", 0.5345, 0.0015, 0.4256], ["Ge", 0.7204, 0.2192, 0.42], ["Ge", 0.4874, 0.4563, 0.4292], ["Ge", 0.7763, 0.7583, 0.422], ["Ge", 0.3762, 0.1112, 0.3883], ["Ge", 0.3716, 0.616, 0.3926], ["Ge", 0.8702, 0.1163, 0.3814], ["Ge", 0.8841, 0.6076, 0.3851], ["Si", 0.1248, 0.3735, 0.3913], ["Si", 0.1302, 0.8734, 0.3837], ["Si", 0.6201, 0.3675, 0.3808], ["Si", 0.6348, 0.8691, 0.3819], ["Si", 0.2492, 0.9992, 0.3431], ["Si", 0.2474, 0.4949, 0.346], ["Si", 0.7478, 0.9946, 0.3398], ["Si", 0.748, 0.4976, 0.3428], ["Ge", 0.0028, 0.2533, 0.3447], ["Ge", 0.0, 0.7467, 0.3428], ["Ge", 0.4935, 0.2422, 0.342], ["Ge", 0.4962, 0.7451, 0.3453], ["Ge", 0.1264, 0.1236, 0.3002], ["Ge", 0.3736, 0.3764, 0.3002], ["Ge", 0.1264, 0.6236, 0.3002], ["Ge", 0.3736, 0.8764, 0.3002], ["Ge", 0.6264, 0.1236, 0.3002], ["Ge", 0.8736, 0.3764, 0.3002], ["Ge", 0.6264, 0.6236, 0.3002], ["Ge", 0.8736, 0.8764, 0.3002], ["Ge", 0.0014, 0.9986, 0.2563], ["Ge", 0.2486, 0.2514, 0.2563], ["Ge", 0.0014, 0.4986, 0.2563], ["Ge", 0.2486, 0.7514, 0.2563], ["Ge", 0.5014, 0.9986, 0.2563], ["Ge", 0.7486, 0.2514, 0.2563], ["Ge", 0.5014, 0.4986, 0.2563], ["Ge", 0.7486, 0.7514, 0.2563], ["Ge", 0.3736, 0.1236, 0.2135], ["Ge", 0.3736, 0.6236, 0.2135], ["Ge", 0.8736, 0.1236, 0.2135], ["Ge", 0.8736, 0.6236, 0.2135], ["Si", 0.1264, 0.3764, 0.2134], ["Si", 0.1264, 0.8764, 0.2134], ["Si", 0.6264, 0.3764, 0.2134], ["Si", 0.6264, 0.8764, 0.2134], ["Si", 0.2486, 0.9986, 0.1715], ["Si", 0.2486, 0.4986, 0.1715], ["Si", 0.7486, 0.9986, 0.1715], ["Si", 0.7486, 0.4986, 0.1715], ["Ge", 0.0014, 0.2514, 0.1715], ["Ge", 0.0014, 0.7514, 0.1715], ["Ge", 0.5014, 0.2514, 0.1715], ["Ge", 0.5014, 0.7514, 0.1715], ["Ge", 0.1264, 0.1236, 0.1286], ["Ge", 0.3736, 0.3764, 0.1286], ["Ge", 0.1264, 0.6236, 0.1286], ["Ge", 0.3736, 0.8764, 0.1286], ["Ge", 0.6264, 0.1236, 0.1286], ["Ge", 0.8736, 0.3764, 0.1286], ["Ge", 0.6264, 0.6236, 0.1286], ["Ge", 0.8736, 0.8764, 0.1286], ["Ge", 0.0039, 0.0006, 0.0819], ["Ge", 0.252, 0.2503, 0.0837], ["Ge", 0.9994, 0.4994, 0.0866], ["Ge", 0.246, 0.7569, 0.0852], ["Ge", 0.4925, 0.0095, 0.0849], ["Ge", 0.748, 0.2538, 0.0849], ["Ge", 0.5018, 0.4998, 0.0841], ["Ge", 0.7457, 0.7532, 0.0847], ["Ge", 0.348, 0.1073, 0.0367], ["Ge", 0.3665, 0.6249, 0.0439], ["Ge", 0.8712, 0.127, 0.0405], ["Ge", 0.8637, 0.6138, 0.0441], ["Si", 0.1279, 0.3832, 0.0435], ["Si", 0.1384, 0.8847, 0.0371], ["Si", 0.6288, 0.3803, 0.0404], ["Si", 0.6238, 0.8876, 0.0444], ["Si", 0.247, 0.9263, 0.9731], ["Si", 0.2227, 0.5277, 0.0013], ["Si", 0.7177, 0.0309, 0.0021], ["Si", 0.7709, 0.4788, 0.9972], ["Ge", 0.9817, 0.2806, 0.0028], ["Ge", 0.0179, 0.7248, 0.0114], ["Ge", 0.5089, 0.2322, 0.0056], ["Ge", 0.4754, 0.7782, 0.0078], ["O", 0.3749, 0.8755, 0.8902], ["O", 0.7577, 0.6288, 0.8816], ["O", 0.3018, 0.6373, 0.8701], ["O", 0.5714, 0.0244, 0.8906], ["O", 0.5111, 0.4553, 0.5829], ["O", 0.2795, 0.927, 0.653], ["O", 0.7358, 0.7066, 0.8015], ["Ta", 0.0718, 0.1461, 0.5049], ["Ta", 0.2093, 0.0243, 0.808], ["O", 0.5084, 0.425, 0.7537], ["Ta", 0.6232, 0.648, 0.9213], ["O", 0.242, 0.0564, 0.952], ["Ta", 0.2319, 0.9785, 0.6003], ["O", 0.6595, 0.402, 0.6912], ["O", 0.0805, 0.6765, 0.4405], ["O", 0.656, 0.5721, 0.5418], ["Ta", 0.428, 0.5728, 0.7362], ["O", 0.8803, 0.72, 0.5386], ["O", 0.9426, 0.7814, 0.9663], ["O", 0.1734, 0.5827, 0.5491], ["Ta", 0.7587, 0.8728, 0.7854], ["Ta", 0.339, 0.1698, 0.5371], ["Ta", 0.8061, 0.6085, 0.5135], ["Ta", 0.0472, 0.221, 0.6493], ["O", 0.0559, 0.2308, 0.9583], ["O", 0.013, 0.598, 0.6068], ["O", 0.5656, 0.6143, 0.7065], ["O", 0.0389, 0.3016, 0.4835], ["O", 0.8231, 0.5526, 0.7142], ["O", 0.2419, 0.3225, 0.541], ["O", 0.7519, 0.4141, 0.7735], ["O", 0.6397, 0.1134, 0.6603], ["O", 0.087, 0.8091, 0.69], ["O", 0.1328, 0.8218, 0.6], ["Ta", 0.9402, 0.1538, 0.7596], ["O", 0.0423, 0.3207, 0.6004], ["Ta", 0.704, 0.5706, 0.6705], ["O", 0.4017, 0.9613, 0.7207], ["Ta", 0.1549, 0.463, 0.6898], ["O", 0.6338, 0.9248, 0.7538], ["O", 0.2363, 0.1793, 0.4789], ["O", 0.8039, 0.2861, 0.4596], ["O", 0.646, 0.8246, 0.9103], ["Ta", 0.8729, 0.2556, 0.8626], ["O", 0.5067, 0.8948, 0.4649], ["Ta", 0.6407, 0.3303, 0.7414], ["Ta", 0.2344, 0.7835, 0.8779], ["O", 0.8543, 0.2056, 0.8102], ["Ta", 0.2519, 0.861, 0.7073], ["O", 0.5293, 0.7033, 0.8652], ["O", 0.4741, 0.9223, 0.8115], ["O", 0.8705, 0.3824, 0.9822], ["O", 0.1793, 0.2973, 0.6764], ["Ta", 0.3803, 0.3887, 0.9226], ["O", 0.6005, 0.6469, 0.6268], ["Ta", 0.9365, 0.4543, 0.6089], ["O", 0.1663, 0.0772, 0.5469], ["O", 0.8692, 0.0006, 0.7734], ["O", 0.78, 0.4811, 0.6285], ["O", 0.7187, 0.5529, 0.9583], ["O", 0.3129, 0.4748, 0.7133], ["O", 0.3804, 0.8789, 0.9809], ["O", 0.8155, 0.4089, 0.8613], ["O", 0.0758, 0.5367, 0.7342], ["Ta", 0.4472, 0.5539, 0.8462], ["O", 0.9246, 0.1833, 0.5329], ["Ta", 0.7609, 0.5574, 0.8311], ["O", 0.0818, 0.1177, 0.7882], ["O", 0.192, 0.934, 0.7533], ["O", 0.8714, 0.2169, 0.6395], ["O", 0.7707, 0.9807, 0.9587], ["O", 0.3161, 0.8875, 0.5613], ["Ta", 0.5104, 0.6236, 0.5802], ["O", 0.9194, 0.5527, 0.8042], ["O", 0.715, 0.3307, 0.5319], ["O", 0.9753, 0.3252, 0.7558], ["Ta", 0.9219, 0.4822, 0.7532], ["Ta", 0.4868, 0.0253, 0.7623], ["O", 0.5073, 0.5239, 0.9089], ["O", 0.0284, 0.0324, 0.468], ["O", 0.3464, 0.0966, 0.7893], ["O", 0.3999, 0.035, 0.5116], ["O", 0.3452, 0.1093, 0.5909], ["O", 0.3503, 0.6568, 0.5984], ["Ta", 0.7867, 0.1187, 0.6759], ["Ta", 0.1773, 0.664, 0.6001], ["O", 0.8707, 0.8707, 0.4425], ["O", 0.1068, 0.0838, 0.6263], ["O", 0.2911, 0.4818, 0.9595], ["O", 0.1922, 0.5789, 0.6517], ["O", 0.7863, 0.1429, 0.8931], ["O", 0.8512, 0.9569, 0.675], ["Ta", 0.5232, 0.8802, 0.8644], ["O", 0.5333, 0.701, 0.965], ["O", 0.0662, 0.7494, 0.8806], ["O", 0.6221, 0.1203, 0.4462], ["O", 0.3769, 0.3579, 0.4513], ["O", 0.2164, 0.8592, 0.8277], ["O", 0.8909, 0.4576, 0.5509], ["O", 0.7771, 0.1989, 0.7282], ["O", 0.9173, 0.5015, 0.4782], ["O", 0.4739, 0.2662, 0.5299], ["Ta", 0.8801, 0.3302, 0.5073], ["O", 0.8142, 0.7078, 0.662], ["O", 0.4822, 0.3023, 0.9549], ["O", 0.3309, 0.7195, 0.7194], ["O", 0.6008, 0.5028, 0.8289], ["O", 0.9922, 0.1422, 0.7031], ["O", 0.8696, 0.7936, 0.7423], ["O", 0.2848, 0.7847, 0.48], ["O", 0.4034, 0.6062, 0.7925], ["Ta", 0.9971, 0.8534, 0.9192], ["O", 0.4106, 0.5283, 0.5195], ["Ta", 0.1409, 0.1525, 0.916], ["Ta", 0.256, 0.4727, 0.5166], ["Ta", 0.734, 0.9818, 0.9023], ["O", 0.1963, 0.0765, 0.8626], ["O", 0.3828, 0.407, 0.8623], ["O", 0.2657, 0.2717, 0.9147], ["Ta", 0.9158, 0.8117, 0.6899], ["O", 0.0296, 0.2418, 0.8774], ["O", 0.7355, 0.6844, 0.468], ["O", 0.1202, 0.6206, 0.9872], ["O", 0.1843, 0.8379, 0.9369], ["O", 0.5054, 0.758, 0.5409], ["O", 0.1783, 0.4928, 0.4682], ["O", 0.7009, 0.9261, 0.8367], ["O", 0.5562, 0.176, 0.7537], ["O", 0.6199, 0.1283, 0.9883], ["Ta", 0.4059, 0.86, 0.5106], ["O", 0.0303, 0.0149, 0.9222], ["Ta", 0.5706, 0.4072, 0.5286], ["O", 0.9951, 0.4228, 0.6668], ["O", 0.5843, 0.4515, 0.4724], ["O", 0.8653, 0.8845, 0.8859]]}, "definitions": "The barrier for holes is the channel's valence edge less the insulator's, and that for electrons is the insulator's conduction edge less the channel's. By our own rule, the glass's valence edge passes over one filled level for every 20 anions, which in oxides usually puts it 0.2 to 0.7 eV under the highest, and with nitrogen can put it further. Its conduction edge passes over up to as many empty levels that are spread over fewer than ten atoms.", "run_times": ["r²SCAN and HSE06 on the channel's crystal in our DFT code (8 atoms): 227 s on 16 vCPUs (AMD EPYC).", "melt, quench and vibrations of the glass with PET-MAD, 6 runs (98 atoms): 900 to 1,981 s each on 4 vCPUs (AMD EPYC, Intel Xeon).", "r²SCAN relaxation of the glass in our DFT code, 6 runs (98 atoms): 135 to 507 s each on 16 vCPUs (AMD EPYC, Intel Xeon).", "levels of the glass in our DFT code, once with HSE06 and twice with dielectric-dependent PBE0, 6 runs (98 atoms): 205 to 414 s each on 16 vCPUs (AMD EPYC).", "melt and quench of the insulator on the channel with PET-MAD, 10 runs (223 atoms): 582 to 1,497 s each on 16 vCPUs (AMD EPYC, Intel Xeon).", "r²SCAN relaxation of the stack in our DFT code, 10 runs (223 atoms): 195 to 1,107 s each on 16 vCPUs (AMD EPYC, Intel Xeon)."]}